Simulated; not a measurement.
{"material": "amorphous Sb₂₂Ge₇Te₇₁", "family": "selector and phase-change alloys", "design": {"base": "Te", "second": "Sb", "second_percent": 22, "third": "Ge", "third_percent": 7, "fourth": null, "fourth_percent": 0}, "nominal_atomic_percent": {"Ge": 7.0, "Sb": 22.0, "Te": 71.0}, "method": "One cell of this glass, which learned potentials quenched from the melt and DFT then relaxed. One cell's values scatter about the glass's. The melts were cooled under a load, which was chosen to bring six trial glasses near their measured densities. So fast a quench leaves more disorder than a real glass has, and the composition may really crystallise or unmix. VASP then calculated the cells in r²SCAN+rVV10 at one k-point, without spin. A cell counts as relaxed if no force is over 0.15 eV/Å. A learned potential proposes how the ions follow a strain or a field, and directions in which it slides are pinned. That can leave one cell's modulus a fifth too high. The moduli are Voigt's averages, an upper bound. Neighbours are counted within 0.4 Å of the sum of their covalent radii but not across four-membered rings, and their means are over the atoms. The mean bond length averages each kind of bond's median. The formation energy is from the elements' crystals and molecules, whose runs had their own cutoff and k-meshes, with no correction. The electrons' responses are plain r²SCAN's. The spectrum is of independent electrons on a finer mesh, with the empty bands raised by HSE06's shift. Tauc's line is fitted where α is 100,000 to 400,000 per cm. The index is at 1550 nm, from that spectrum alone. The index leaves out the defects' absorption, below the Tauc gap or under 0.25 eV in r²SCAN. A nearly gapless cell's index can be a fifth from the others'.", "check_against_measurements": {"summary": "Against measurements on chalcogenide films and glasses, this method's mean error, and its root-mean-square error in a change, were: density 3% low and 4% (32 cases, and 1 with no value); Young's modulus 14% low and 20% (32 cases); index 7% high and 11% (18 cases); dielectric constant κ 4% high and 24% (8 cases, and 2 with no value); Tauc gap 22% low and 29% (27 cases). Over amorphous materials of all sorts, they were 1% high and 2% for 50 bond lengths, and 1% high and 13% for 53 coordination numbers. Between like materials the Tauc gap did no better than predicting no change. There were too few cases to judge dielectric constant κ. No formation energy or thermal conductivity was compared.", "properties": {"density": {"bar": "met", "least_change_taken_as_resolved": "10%"}, "Young's modulus": {"bar": "missed, with an error in a change of 20%, against a bar of 13% and 44% for predicting no change", "least_change_taken_as_resolved": "22%"}, "refractive index": {"bar": "missed, with an error in a change of 11%, against a bar of 3.5% and 22% for predicting no change", "least_change_taken_as_resolved": "13%"}, "mean bond length": {"bar": "missed, with an error in a change of 2.7% among films, against a bar of 2% and 22% for predicting no change", "least_change_taken_as_resolved": "4%"}, "mean coordination number": {"bar": "missed, with an error in a change of 13% (15% among films), against a bar of 10% and 69% for predicting no change", "least_change_taken_as_resolved": "17%"}}, "failed": {"Tauc gap, between like materials": "an error in a change of 29%, against a bar of 9% and 24% for predicting no change"}}, "atoms_in_the_cell": {"Ge": 7, "Sb": 22, "Te": 71}, "density_g_per_cm3": 5.733, "youngs_modulus_gpa": 21.676, "mean_coordination": 2.52, "mean_bond_length_angstrom": 2.84, "formation_energy_ev_per_atom": 0.037, "bulk_modulus_gpa": 16.981, "shear_modulus_gpa": 8.419, "failures": [], "structure_from_the_learned_potential": {"cubic_cell_side_angstrom": 15.02, "positions_angstrom": {"Ge": [[14.4, 10.762, 1.553], [9.007, 5.743, 1.422], [4.78, 1.261, 5.999], [0.455, 11.328, 11.662], [1.285, 9.431, 4.552], [2.225, 0.239, 3.402], [3.035, 11.686, 2.862]], "Sb": [[4.941, 5.98, 9.727], [9.128, 11.616, 12.204], [6.382, 10.035, 4.723], [10.809, 1.963, 0.028], [1.437, 6.491, 0.496], [6.047, 9.334, 12.355], [14.239, 11.162, 7.43], [1.574, 1.234, 13.494], [4.074, 6.776, 3.374], [7.182, 10.755, 9.108], [10.486, 14.66, 10.4], [7.187, 6.829, 6.168], [12.567, 7.212, 3.067], [12.046, 5.814, 13.724], [14.662, 3.172, 2.045], [10.705, 9.571, 0.238], [14.086, 7.655, 9.694], [10.23, 0.892, 2.711], [5.379, 1.948, 12.543], [8.351, 14.421, 7.213], [12.669, 13.145, 13.758], [8.134, 3.098, 9.265]], "Te": [[8.584, 9.357, 6.397], [3.518, 14.908, 11.832], [0.576, 12.668, 13.836], [11.806, 3.01, 5.083], [5.319, 3.089, 9.547], [7.294, 1.976, 6.204], [8.445, 12.93, 4.419], [7.648, 6.286, 8.945], [13.547, 12.333, 10.117], [5.49, 6.203, 12.462], [2.555, 7.629, 12.359], [7.941, 3.451, 0.213], [4.091, 14.805, 8.055], [15.014, 4.256, 14.439], [0.965, 0.46, 5.699], [13.799, 10.061, 4.178], [4.456, 13.468, 14.522], [13.303, 6.572, 6.905], [12.175, 9.354, 7.761], [6.633, 7.883, 2.821], [1.118, 13.284, 2.092], [2.344, 2.287, 1.822], [11.976, 13.791, 6.472], [10.963, 11.824, 4.786], [4.749, 14.773, 3.879], [6.259, 12.205, 11.478], [8.823, 9.14, 10.823], [9.594, 14.665, 13.824], [14.225, 3.865, 6.319], [10.102, 8.807, 2.93], [7.731, 0.285, 10.08], [10.776, 5.746, 7.972], [3.588, 9.736, 13.909], [10.071, 5.242, 5.28], [14.939, 8.851, 12.358], [2.534, 11.774, 10.142], [3.099, 3.571, 12.931], [3.178, 3.297, 5.566], [12.069, 12.189, 1.33], [1.785, 4.602, 8.336], [14.143, 1.593, 9.16], [11.239, 3.371, 12.202], [14.019, 1.3, 12.096], [13.507, 0.265, 4.466], [2.312, 9.241, 2.138], [10.18, 12.338, 8.733], [4.082, 5.483, 0.841], [0.594, 5.773, 3.162], [2.065, 2.016, 9.39], [5.919, 12.924, 7.02], [1.554, 9.603, 8.316], [8.092, 10.757, 14.705], [8.084, 2.692, 2.916], [11.99, 10.614, 12.423], [5.362, 11.929, 1.734], [0.498, 5.346, 10.736], [9.468, 7.066, 14.037], [5.524, 0.881, 0.274], [4.758, 8.34, 6.345], [8.774, 13.852, 1.466], [5.469, 4.567, 4.61], [0.763, 13.933, 9.225], [2.728, 11.427, 5.465], [8.557, 4.134, 11.946], [11.172, 1.58, 8.514], [13.523, 8.212, 0.593], [11.674, 6.889, 10.847], [4.874, 9.161, 9.735], [13.508, 0.849, 0.215], [11.6, 4.767, 1.537], [1.219, 7.439, 6.246]]}}, "structure_relaxed_by_dft": {"cubic_cell_side_angstrom": 15.251, "positions_angstrom": {"Ge": [[14.55, 10.896, 1.661], [9.625, 6.108, 1.376], [4.714, 1.145, 6.341], [0.354, 11.658, 11.72], [1.246, 9.653, 4.625], [2.072, 0.347, 3.514], [3.061, 11.903, 2.932]], "Sb": [[5.034, 6.161, 9.739], [9.265, 12.017, 12.374], [7.265, 9.745, 4.396], [11.095, 2.039, 0.398], [1.378, 6.598, 0.409], [6.03, 9.762, 12.296], [14.6, 11.389, 7.666], [1.59, 1.404, 13.965], [4.213, 6.899, 3.478], [7.528, 11.017, 9.062], [10.687, 15.212, 10.334], [7.381, 6.796, 6.471], [13.14, 7.229, 2.96], [12.266, 5.911, 13.399], [14.834, 3.192, 2.06], [10.753, 9.99, 0.244], [14.28, 7.707, 9.756], [10.025, 0.979, 2.934], [5.442, 1.596, 13.005], [8.413, 14.735, 7.392], [12.845, 13.334, 14.006], [8.187, 3.41, 9.339]], "Te": [[9.078, 9.068, 6.525], [3.444, 14.938, 12.378], [0.417, 12.588, 14.128], [12.197, 2.749, 4.844], [5.442, 3.255, 9.766], [7.229, 1.838, 6.201], [8.382, 12.988, 4.648], [7.813, 6.5, 9.305], [14.172, 13.072, 10.012], [5.181, 6.539, 12.539], [2.41, 7.701, 12.352], [8.188, 4.023, 0.425], [4.44, 14.893, 8.538], [0.064, 4.199, 14.669], [0.501, 0.644, 5.602], [13.93, 10.101, 4.246], [4.519, 13.361, 14.813], [13.376, 6.424, 6.843], [12.581, 9.573, 8.251], [6.969, 7.272, 2.881], [1.199, 13.582, 2.07], [2.365, 2.482, 2.09], [12.224, 13.967, 6.82], [10.862, 11.787, 4.775], [4.456, 14.862, 4.236], [6.417, 12.543, 11.299], [8.953, 9.472, 11.1], [9.81, 15.111, 14.162], [14.408, 3.882, 6.311], [10.228, 9.443, 3.127], [7.893, 0.459, 10.148], [10.978, 5.431, 7.873], [3.363, 10.483, 13.402], [10.14, 4.586, 5.353], [14.951, 9.163, 12.199], [2.74, 11.827, 10.713], [3.3, 3.454, 13.082], [3.098, 3.234, 6.132], [12.185, 12.392, 1.384], [1.972, 4.788, 8.876], [14.317, 2.078, 9.774], [11.286, 3.262, 12.427], [14.348, 1.177, 12.435], [13.484, 14.723, 4.454], [2.202, 9.525, 2.158], [10.4, 12.657, 9.224], [4.013, 5.713, 0.829], [0.518, 6.041, 3.147], [1.758, 1.93, 9.23], [6.054, 13.071, 7.023], [1.707, 9.801, 8.439], [8.147, 11.126, 14.874], [7.873, 2.811, 2.871], [11.985, 10.906, 12.783], [5.458, 12.047, 1.979], [0.74, 5.446, 11.32], [9.816, 7.182, 14.1], [5.524, 0.572, 0.469], [5.193, 8.619, 6.194], [8.861, 14.151, 1.377], [5.191, 4.534, 4.803], [1.528, 13.959, 8.886], [2.719, 11.646, 5.519], [8.622, 3.921, 12.107], [11.151, 1.263, 7.801], [13.625, 8.53, 0.508], [11.736, 7.036, 10.792], [5.162, 9.375, 9.591], [13.68, 0.772, 0.813], [12.078, 4.907, 1.309], [1.327, 7.742, 6.376]]}}, "run_times": ["melt and quench on a learned NEP in LAMMPS, and an anneal on PET-MAD-S 1.6, 6 runs (100 atoms): 1,802 to 2,299 s each on 4 vCPUs (AMD EPYC).", "r²SCAN+rVV10 relaxation in VASP, 6 runs (100 atoms): 1,012 to 3,919 s each on 16 vCPUs (AMD EPYC, Intel Xeon).", "a step, with no result, 4 runs: 103 to 18,853 s each on 16 vCPUs (AMD EPYC, Intel Xeon).", "r²SCAN+rVV10 elastic constants in VASP, 6 runs (100 atoms): 1,135 to 2,896 s each on 16 vCPUs (AMD EPYC, Intel Xeon).", "HSE06 levels in VASP, 4 runs (100 atoms): 208 to 703 s each on 16 vCPUs (AMD EPYC, Intel Xeon).", "r²SCAN optical spectrum in VASP, 4 runs (100 atoms): 849 to 1,049 s each on 16 vCPUs (AMD EPYC)."]}